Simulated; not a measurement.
{"formula": "ScTi3", "space_group": "Pmmn", "property": "magnetic ordering temperature, exchange couplings and magnons", "method": {"name": "r²SCAN linear response, with a classical Monte Carlo", "program": "The DFT code and UppASD 6.0.2"}, "notes": ["The spins are turned slightly, with all the electrons free to relax, and the energy is mapped on E = −Σ J e·e over pairs of unit vectors, so a positive J favours parallel spins.", "The response is on a k-mesh of 576 points, with 92 empty bands and a smearing of 0.1 eV.", "The model leaves out anisotropy, which can hold a collinear order against a small gain.", "The Curie–Weiss temperature is much rougher than an ordering temperature, and can have the wrong sign where couplings compete.", "A coupling's neighbours are the number of such pairs that an atom of its first site has, on average.", "An element's sites are numbered as they come in the structure."], "caution": "Some of these results are doubtful; see the notes after them.", "values": {"neel_temperature_K": null, "mean_field_temperature_K": null, "curie_weiss_temperature_K": 59, "model_keeps_the_order": false, "magnon_bandwidth_meV": null, "mean_spins_within_spheres_μB": {"Ti2": 0.52}, "chief_couplings": [{"pair": "Ti2–Ti2", "distance_Å": 2.92, "neighbours": 2, "spins": "opposed", "J_meV": -6.7}, {"pair": "Ti2–Ti2", "distance_Å": 2.98, "neighbours": 1, "spins": "opposed", "J_meV": -12.2}, {"pair": "Ti2–Ti2", "distance_Å": 3.09, "neighbours": 1, "spins": "opposed", "J_meV": -6.1}, {"pair": "Ti2–Ti2", "distance_Å": 4.21, "neighbours": 4, "spins": "parallel", "J_meV": -2.0}, {"pair": "Ti2–Ti2", "distance_Å": 4.75, "neighbours": 2, "spins": "parallel", "J_meV": 9.6}, {"pair": "Ti2–Ti2", "distance_Å": 5.26, "neighbours": 2, "spins": "parallel", "J_meV": 4.5}, {"pair": "Ti2–Ti2", "distance_Å": 5.26, "neighbours": 4, "spins": "parallel", "J_meV": 1.6}, {"pair": "Ti2–Ti2", "distance_Å": 6.11, "neighbours": 2, "spins": "opposed", "J_meV": 4.4}]}, "structure": {"origin_choice": 2, "cell": {"a": 4.751, "b": 6.068, "c": 5.266}, "sites": [["Sc", "2a", 0.25, 0.25, 0.158], ["Ti", "2b", 0.25, 0.75, 0.1889], ["Ti", "4e", 0.25, 0.0046, 0.6611]], "relaxed_in": "r²SCAN", "starting_structure": "a calculated one from the Open Quantum Materials Database"}, "ground_state": {"method": "r²SCAN", "program": "dft", "energy_above_hull_meV_per_atom": 72, "magnetic_order": "antiferromagnetic"}, "notes_on_the_results": {"notes": ["In this calculation it is a metal.", "All of one atom's couplings add up to: Ti2 +53.0 meV. In such a sum each counts as positive where it favours this order. The model fades them out between 7 and 14 Å, and each sum is of the faded ones, though the chief couplings are given whole. In the model, parallel spins lie 19 meV per spin above this order, with the structure held.", "Cooled in UppASD, the model ends in a spiral or canted state, 2.5 meV per spin below this order. That gain is 8.5% of the cooled state's energy. In that state the Ti2–Ti2 pairs at 3.09 Å that are opposed in this order have a mean cosine of +0.28, and the Ti2–Ti2 pairs at 6.11 Å that are opposed in this order have a mean cosine of +0.28.", "In a classical Monte Carlo (UppASD) the cooled state orders at 158 K, against 224 K in mean field. Since that state isn't the collinear order that was calculated, neither of its temperatures is given as a value. Couplings from small turns may not hold so far from the calculated order, so they suggest only that turning some spins would lower it. Moments this small change their size as they turn, which the model leaves out, so the temperatures may be wrong by a factor of two or more.", "The remaining notes are on the crystal's structure and ground state.", "DFT often gives a metal weak moments that the real one lacks, so this one's may not be real."]}, "run_times": {"this_property": ["r²SCAN single point (8 atoms, 96 k-points, spin-polarised, light settings): 32 s on 4 vCPUs (Intel Xeon).", "r²SCAN single point with exchange couplings (8 atoms, 576 k-points, spin-polarised): 24 min on 16 vCPUs (AMD EPYC).", "UppASD, classical Heisenberg Monte Carlo temperature scan with the model's ground state (4 spins and 576 couplings per cell, supercells of some thousands of spins): 35 s on 16 vCPUs (Intel Xeon).", "Together these used 6.5 vCPU-hours."]}}